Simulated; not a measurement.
{"formula": "Ba6Sb2PN", "space_group": "P2_1/c", "property": "electric field gradients and quadrupole couplings", "method": {"name": "r²SCAN+rVV10", "program": "dft", "known_error": "In our tests on 74 crystals, 83 quadrupole couplings of various elements lay typically 10% from the measured ones, and within 25% four times in five, though small ones can be far off."}, "notes": ["The gradients are for atoms at rest. Vzz is the tensor's principal value of largest size. A coupling is the size of eQVzz/h, for the isotope's tabulated quadrupole moment Q (Stone, IAEA, INDC(NDS)-0833, 2021). A site's number counts its element's sites in the structure's order.", "Spin–orbit coupling is left out, which can move the gradients at and beside Sb. In our tests it moved some heavy elements' by next to nothing, and Bi's in Bi₂Se₃ by over half.", "The remaining notes are on the crystal's structure and ground state.", "Without spin–orbit coupling, a narrow gap in r²SCAN+rVV10 of a compound of Sb, Te, Hg or Tl can be too wide as well as too narrow."], "caution": "Some of these results are doubtful; see the notes after them.", "structure": {"cell": {"a": 7.938, "b": 8.264, "c": 13.902, "beta": 124.57}, "sites": [["Ba", "4e", 0.1838, 0.0258, 0.265], ["Ba", "4e", 0.2566, 0.6872, 0.0422], ["Ba", "4e", 0.36, 0.2144, 0.0447], ["Sb", "4e", 0.2666, 0.0564, 0.7504], ["P", "2a", 0, 0, 0], ["N", "2d", 0.5, 0, 0.5]], "relaxed_in": "r²SCAN+rVV10", "starting_structure": "a calculated one from the Alexandria database"}, "values": {"sites": {"Ba1": {"Vzz_1e21_V_per_m2": -24.4, "asymmetry": 0.4, "isotope": "137Ba", "quadrupole_coupling_size_MHz": 139, "highest_NQR_line_MHz": 71.3}, "Ba2": {"Vzz_1e21_V_per_m2": -22.6, "asymmetry": 0.03, "isotope": "137Ba", "quadrupole_coupling_size_MHz": 129, "highest_NQR_line_MHz": 64.6}, "Ba3": {"Vzz_1e21_V_per_m2": -21.5, "asymmetry": 0.1, "isotope": "137Ba", "quadrupole_coupling_size_MHz": 123, "highest_NQR_line_MHz": 61.5}, "Sb": {"Vzz_1e21_V_per_m2": -4.2, "asymmetry": 0.87, "Vzz_axis": "at 42° to its shortest bond (to Ba)", "isotope": "121Sb", "quadrupole_coupling_size_MHz": 55.2, "highest_NQR_line_MHz": 14.9}, "P": {"Vzz_1e21_V_per_m2": 0.98, "asymmetry": 0.55}, "N": {"Vzz_1e21_V_per_m2": 0.55, "asymmetry": 0.52, "isotope": "14N", "quadrupole_coupling_size_MHz": 0.271, "highest_NQR_line_MHz": 0.238}}}, "ground_state": {"method": "r²SCAN+rVV10", "program": "dft", "energy_above_hull_meV_per_atom": 64, "magnetic_order": "none"}, "notes_on_the_results": {"notes": ["By Löwdin's projections, Sb's p orbital along the axis of Vzz holds 1.33 electrons, and the two across it 1.32 each on average. These counts move charge from anions to cations, so they compare only between sites with like neighbours, and to about 0.03 electron. In our tests an imbalance of under 0.2 electron followed the gradient poorly.", "Where the asymmetry is near 1, Vzz's sign and axis say little."]}, "run_times": {"this_property": ["r²SCAN+rVV10 single point with electric field gradients (20 atoms, 60 k-points): 19 s on 16 vCPUs (AMD EPYC).", "r²SCAN+rVV10 single point (20 atoms, 60 k-points): 29 s on 16 vCPUs (AMD EPYC).", "Together these used 13 vCPU-minutes."]}}